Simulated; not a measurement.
{"formula": "(HCl)(HI)", "space_group": "Cm", "property": "spin–orbit splittings at the band edges", "method": {"name": "r²SCAN with spin–orbit coupling", "program": "dft", "known_error": "In our tests on 11 semiconductors with no atom heavier than tellurium, r²SCAN's split-off energies were typically 5% under the measured ones (in Carrier and Wei, arXiv:cond-mat/0403409), while its gaps are usually too narrow, and its spin splittings have had only one test against measurement (Sakano et al., arXiv:1205.3005)."}, "notes": ["The bands, and so the gap, were made self-consistent with spin–orbit coupling, with no atom moved.", "Coordinates of k are in the reciprocal axes of the conventional cell.", "The remaining notes are on the crystal's structure and ground state.", "In a crystal of molecules, the gap in r²SCAN+rVV10 was typically 35 to 45% narrower than by G₀W₀ in our tests.", "With spin–orbit coupling a gap in r²SCAN+rVV10 is usually too narrow, so it needn't be nearer the real one than the gap without."], "values": {"r²SCAN_gap_without_the_coupling_eV": 4.18, "r²SCAN_gap_with_the_coupling_eV": 4.04, "valence_top_at": "Γ", "conduction_bottom_at": "near k = (0, 0.98, 0)", "valence_spin_splitting_meV": 0, "valence_spin_splitting_coefficient_α_eV_Å": 0.08, "conduction_spin_splitting_meV": 3, "conduction_spin_splitting_coefficient_α_eV_Å": 0.08}, "structure": {"cell": {"a": 5.521, "b": 6.43, "c": 5.378, "beta": 89.85}, "sites": [["H", "2a", 0, 0, 0], ["H", "2a", 0.1379, 0, 0.4746], ["I", "2a", 0.3502, 0, 0.6849], ["Cl", "2a", 0.8255, 0, 0.165]], "relaxed_in": "r²SCAN+rVV10", "starting_structure": "a calculated one from the Alexandria database"}, "ground_state": {"method": "r²SCAN+rVV10", "program": "dft", "energy_above_hull_meV_per_atom": 19, "magnetic_order": "none"}, "notes_on_the_results": {"notes": ["Without the coupling, neither edge is a threefold level that lies clear of the other bands, so no split-off energy is given.", "Spins at the valence edge: the band's two branches lie within 1 meV of each other. Near Γ they part by 2αk, with a linear coefficient α of 0.08 eV Å along [0 1 0] and next to nothing across it. The spins keep mostly to one axis, roughly along [1 0 2]. Their component along it makes up 98% of their squared length, with each direction of k weighted by its splitting squared. Rashba's pattern makes up 64% of the spins' squared length, with the same weights.", "Spins at the conduction edge: the band's two branches lie 3.4 meV apart. The edge lies 0.020 Å⁻¹ from the zone-boundary point k = (0, 1, 0), where time reversal makes them meet, and under 1 meV lower than the band there. Near that point they part by 2αk, with a linear coefficient α of 0.08 eV Å along [0 1 0], 0.07 roughly along [1 0 −3], and next to nothing at right angles to both. The spins circle round the point at right angles to k, in Rashba's pattern. Their component along any one axis makes up at most 62% of their squared length, with each direction of k weighted by its splitting squared. Rashba's pattern makes up 87% of the spins' squared length, with the same weights."]}, "run_times": {"this_property": ["r²SCAN single point, 2 runs (4 atoms): 8 s (96 k-points) and 17 s (392 k-points) on 4 vCPUs (Intel Xeon).", "r²SCAN single point with band energies, 2 runs (4 atoms, 96 k-points): 7 s (bands at 20 k-points) and 15 s (bands at 151 k-points) on 4 vCPUs (Intel Xeon).", "r²SCAN+SOC single point with band energies (4 atoms, 96 k-points, with a search for the band edges over many further k-points): 11 s on 16 vCPUs (Intel Xeon).", "Together these used 6.1 vCPU-minutes."]}}